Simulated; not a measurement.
{"formula": "BiGaO3", "space_group": "R3c", "property": "infrared spectrum", "method": {"name": "r²SCAN, from the harmonic vibrations at Γ and the Born charges", "program": "dft", "known_error": "In our tests of r²SCAN on 200 measured infrared and Raman lines of 41 crystals, half of the frequencies were within 1.6% and nine in ten within 7%, soft ones worst, but no intensity was compared with a measurement."}, "notes": ["By symmetry, the optical modes are 4A1 + 9E, seen in both Raman and infrared spectra; and 5A2, seen in neither.", "Only a few kinds of bond are examined in naming a mode's motion, so it may also stretch others.", "The lines are at their harmonic, transverse frequencies. Stability away from Γ wasn't calculated. Intensities are areas, averaged over directions and for a mole of the formula as it's written. A relative one has the largest as 100, and is null where symmetry forbids the line. Brackets give the direction of the field that is absorbed. Only the main shares of the kinetic energy are given.", "r²SCAN can greatly overstate the polar distortion of a salt of Pb or Bi, and the frequencies and the static permittivity may then be well off.", "The values leave out spin–orbit coupling.", "The remaining notes are on the crystal's structure and ground state.", "With spin–orbit coupling a gap in r²SCAN is usually too narrow, so it needn't be nearer the real one than the gap without."], "caution": "The crystal's structure or ground state is in some doubt; see the notes after the results.", "values": {"infrared_active_lines": 13, "strongest_line_cm-1": 262, "its_intensity_km_per_mol": 1890, "total_intensity_km_per_mol": 4900, "highest_polar_longitudinal_frequency_cm-1": 616, "lines": [{"frequency_cm-1": 81, "symmetry": "E (⊥ c)", "relative_intensity": 8, "raman_active": true, "kinetic_energy": "Bi 88%"}, {"frequency_cm-1": 117, "symmetry": "A2", "relative_intensity": null, "raman_active": false, "kinetic_energy": "Bi 86%"}, {"frequency_cm-1": 137, "symmetry": "E (⊥ c)", "relative_intensity": 36, "raman_active": true, "kinetic_energy": "Bi 39%, O 31%, Ga 30%"}, {"frequency_cm-1": 152, "symmetry": "A1 (∥ c)", "relative_intensity": 11, "raman_active": true, "kinetic_energy": "O 42%, Ga 33%, Bi 25%"}, {"frequency_cm-1": 224, "symmetry": "A1 (∥ c)", "relative_intensity": 11, "raman_active": true, "kinetic_energy": "O 62%, Ga 31%"}, {"frequency_cm-1": 233, "symmetry": "E (⊥ c)", "relative_intensity": 4, "raman_active": true, "kinetic_energy": "Ga 61%, O 35%"}, {"frequency_cm-1": 262, "symmetry": "E (⊥ c)", "relative_intensity": 100, "raman_active": true, "kinetic_energy": "O 56%, Ga 43%"}, {"frequency_cm-1": 264, "symmetry": "A2", "relative_intensity": null, "raman_active": false, "kinetic_energy": "Ga 80%"}, {"frequency_cm-1": 274, "symmetry": "E (⊥ c)", "relative_intensity": 6, "raman_active": true, "kinetic_energy": "O 83%"}, {"frequency_cm-1": 298, "symmetry": "A1 (∥ c)", "relative_intensity": 57, "raman_active": true, "kinetic_energy": "O 83%", "motion": "stretches Ga–O"}, {"frequency_cm-1": 324, "symmetry": "A2", "relative_intensity": null, "raman_active": false, "kinetic_energy": "O 94%"}, {"frequency_cm-1": 371, "symmetry": "E (⊥ c)", "relative_intensity": 0, "raman_active": true, "kinetic_energy": "O 96%"}, {"frequency_cm-1": 383, "symmetry": "E (⊥ c)", "relative_intensity": 11, "raman_active": true, "kinetic_energy": "O 93%"}, {"frequency_cm-1": 424, "symmetry": "E (⊥ c)", "relative_intensity": 1, "raman_active": true, "kinetic_energy": "O 89%", "motion": "stretches Ga–O"}, {"frequency_cm-1": 482, "symmetry": "A2", "relative_intensity": null, "raman_active": false, "kinetic_energy": "O 98%"}, {"frequency_cm-1": 558, "symmetry": "E (⊥ c)", "relative_intensity": 13, "raman_active": true, "kinetic_energy": "O 97%", "motion": "stretches Ga–O"}, {"frequency_cm-1": 574, "symmetry": "A1 (∥ c)", "relative_intensity": 1, "raman_active": true, "kinetic_energy": "O 99%", "motion": "stretches Ga–O"}, {"frequency_cm-1": 690, "symmetry": "A2", "relative_intensity": null, "raman_active": false, "kinetic_energy": "O 99%", "motion": "stretches Ga–O"}]}, "structure": {"cell": {"a": 5.528, "c": 13.744}, "sites": [["Bi", "6a", 0, 0, 0], ["Ga", "6a", 0, 0, 0.2228], ["O", "18b", 0.1174, 0.3508, 0.2878]], "relaxed_in": "r²SCAN", "starting_structure": "a calculated one from the Materials Project"}, "ground_state": {"method": "r²SCAN", "program": "dft", "energy_above_hull_meV_per_atom": 51, "magnetic_order": "none"}, "notes_on_the_results": {"notes": ["The Born charges, as means over directions and each element's atoms, are 4.65 for Bi, 3.41 for Ga and −2.69 for O. A line's dipole needn't follow from the mean Born charges, since their principal values run from −3.28 to −2.04 for O.", "The remaining notes are on the crystal's structure and ground state.", "Another structure of this formula, a measured one (COD 4002370) in space group Pcca, lies 35 meV per atom below the crystal.", "Without spin–orbit coupling, a wide gap in r²SCAN of an oxide of Bi is typically within about 10% of the measured edge of absorption."]}, "run_times": {"this_property": ["r²SCAN DFPT Γ-point phonons, permittivity and Born charges with their ground state (10 atoms, 4×4×4 k-mesh, further k-points of its own for the field's response): 15 s on 16 vCPUs (AMD EPYC)."]}}